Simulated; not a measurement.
{"formula": "Cs2RbPaO4", "space_group": "P2/m", "property": "band gap", "method": {"name": "HSE06, without phonons or spin–orbit coupling, but for the values that name the coupling", "program": "dft", "known_error": "In our three tests on gaps that end in an empty f level, HSE06 without spin–orbit coupling lay 0 to 1.1 eV above the measured optical gap."}, "notes": ["The change that spin–orbit coupling makes to the gap is from HSE06 made self-consistent with it.", "Coordinates of k are in the reciprocal axes of the conventional cell.", "The remaining notes are on the crystal's structure and ground state.", "Few compounds of Pa have been made, so a missing competing phase is likelier than usual."], "values": {"band_gap_eV": 3.51, "gap_type": "direct", "valence_top_at": "Γ", "conduction_bottom_at": "Γ", "least_direct_gap_eV": 3.51, "band_gap_with_spin_orbit_eV": 3.37, "least_direct_gap_with_spin_orbit_eV": 3.37}, "structure": {"cell": {"a": 7.02, "b": 3.703, "c": 7.319, "beta": 112.69}, "sites": [["Cs", "1a", 0, 0, 0], ["Cs", "1e", 0.5, 0.5, 0], ["Rb", "1f", 0, 0.5, 0.5], ["Pa", "1g", 0.5, 0, 0.5], ["O", "2m", 0.3233, 0, 0.6634], ["O", "2n", 0.3147, 0.5, 0.3199]], "relaxed_in": "r²SCAN", "starting_structure": "a calculated one from the Alexandria database"}, "ground_state": {"method": "r²SCAN", "program": "dft", "energy_above_hull_meV_per_atom": 7, "band_gap_eV": 2.51, "band_gap_with_spin_orbit_eV": 2.39, "magnetic_order": "none"}, "notes_on_the_results": {"notes": ["The conduction bands are as low at the zone-boundary point k = (0.5, 0.5, −0.5), to within 0.01 eV."]}, "run_times": {"this_property": ["HSE06 single point with band energies, 2 runs (8 atoms): 42 s (30 k-points, bands at 1 k-point) and 93 s (54 k-points, bands at 5 k-points) on 16 vCPUs (Intel Xeon).", "HSE06+SOC single point with band energies (8 atoms, 30 k-points, bands at 1 k-point): 3.9 min on 16 vCPUs (Intel Xeon).", "Together these used 98 vCPU-minutes."]}}